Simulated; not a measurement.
{"formula": "La12RhIr6", "space_group": "R-3", "property": "electric field gradients and quadrupole couplings", "method": {"name": "r²SCAN", "program": "dft", "known_error": "These runs use's own PAW data, which differ from the ground state's."}, "notes": ["The gradients are for atoms at rest. Vzz is the tensor's principal value of largest size. A coupling is the size of eQVzz/h, for the isotope's tabulated quadrupole moment Q (Stone, IAEA, INDC(NDS)-0833, 2021). A site's number counts its element's sites in the structure's order.", "Spin–orbit coupling is left out, which can move the gradients at and beside Ir. In our tests it moved some heavy elements' by next to nothing, and Bi's in Bi₂Se₃ by over half."], "caution": "Some of these results are doubtful; see the notes after them.", "structure": {"cell": {"a": 12.851, "c": 12.182}, "sites": [["La", "18f", 0.0223, 0.2141, 0.3927], ["La", "18f", 0.0347, 0.2066, 0.884], ["Rh", "3a", 0, 0, 0], ["Ir", "18f", 0.0456, 0.2642, 0.651]], "relaxed_in": "r²SCAN", "starting_structure": "a calculated one from the Alexandria database"}, "values": {"sites": {"La1": {"Vzz_1e21_V_per_m2": -4.86, "asymmetry": 0.19, "isotope": "139La", "quadrupole_coupling_size_MHz": 24.2, "highest_NQR_line_MHz": 5.17}, "La2": {"Vzz_1e21_V_per_m2": -3.46, "asymmetry": 0.9, "isotope": "139La", "quadrupole_coupling_size_MHz": 17.2, "highest_NQR_line_MHz": 3.37}, "Rh": {"Vzz_1e21_V_per_m2": -6.98, "asymmetry": 0.0}, "Ir": {"Vzz_1e21_V_per_m2": -23.4, "asymmetry": 0.52, "Vzz_axis": "at 88° to its shortest bond (to La)", "isotope": "191Ir", "quadrupole_coupling_size_MHz": 462, "highest_NQR_line_MHz": 241}}}, "ground_state": {"method": "r²SCAN", "program": "dft", "energy_above_hull_meV_per_atom": 7, "magnetic_order": "none"}, "notes_on_the_results": {"notes": ["By Löwdin's projections in the DFT code, Ir's d orbitals hold 8.12 electrons, and dxy + dx²−y² − (dxz + dyz)/2 − dz² is −0.03, with z along the axis of Vzz. These counts move charge from anions to cations, so they compare only between sites with like neighbours, and to about 0.03 electron. A positive imbalance makes Vzz more positive, but uneven p orbitals, which aren't counted, often outweigh it.", "The gradient at Ir is less sure than the known error says.", "At La1, La2 and Rh, a coarser mesh of k-points may change the gradient by up to a quarter, or by 0.04 × 10²¹ V/m² where it is small.", "Where the asymmetry is near 1, Vzz's sign and axis say little."]}, "run_times": {"this_property": ["r²SCAN single point with electric field gradients (19 atoms, 325 k-points): 1.8 min on 16 vCPUs (Intel Xeon).", "r²SCAN single point with electric field gradients on a coarser k-mesh as a check (19 atoms, 160 k-points): 3.9 min on 4 vCPUs (Intel Xeon).", "r²SCAN single point (19 atoms, 160 k-points): 34 s on 16 vCPUs (AMD EPYC).", "Together these used 54 vCPU-minutes."]}}